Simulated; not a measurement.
{"formula": "Ba4InPu3O12", "space_group": "P-1", "property": "relaxed structure and formation energy", "method": {"name": "r²SCAN+U (U = 1 eV on Pu)", "program": "dft", "known_error": "On 18 oxides and halides of Np and Pu in our tests, each left out of the fit of its elements' energies, it missed measured formation enthalpies by 0.04 eV per atom on average, but, partly against estimated enthalpies, it put some halides 0.05 to 0.27 too low."}, "notes": ["A learned potential took the relaxation's first steps, and DFT finished it. No distortion of lower symmetry was looked for, except any that an order of spins or orbitals brings, so the crystal may be unstable against one.", "The values with spin–orbit coupling rest on a further run, with no atom moved and the spins started along c. All the others leave it out.", "The hull is built from a list of measured and predicted phases of these elements, in the same method. Most of those were relaxed by a learned potential and then loosely by DFT, which in a few left the potential's cell as it was.", "The energies of the metals with a U, and of O₂, F₂ and Cl₂, each have a shift that is fitted to measured formation enthalpies.", "The density takes Pu's mass number as 244.", "A label such as Ba1 counts that element's sites, in the structure's order.", "The crystal's structure is within 0.1 Å of space group I4/m.", "The formation energy is relative to bcc Ba, tetragonal In, Pu's fitted energy and O₂'s fitted energy.", "Our list of phases has no other structure of this formula, so none was compared.", "The moments on plutonium are the spins alone, without the orbital moment, which opposes the spin and is usually as large or larger. The real moments on plutonium, and their order, may be quite different, or they may vanish.", "Plutonium has no stable isotope, so this crystal is radioactive.", "The formation energy isn't corrected for spin–orbit coupling.", "In our tests on NpO₂ and PuO₂, the gap in r²SCAN+U was 0.9 to 1.4 eV too narrow (against the measured gaps in McCleskey et al., J. Appl. Phys. 113, 013515, 2013).", "With spin–orbit coupling a gap in r²SCAN+U is usually too narrow, so it needn't be nearer the real one than the gap without.", "r²SCAN+U can choose the wrong magnetic order, or give one to a crystal that really has none.", "With a U, an order of the f orbitals can distort a crystal far more than it really does."], "caution": "Some of these results are doubtful; see the notes after them.", "values": {"formation_energy_eV_per_atom": -3.124, "energy_above_hull_meV_per_atom": 19, "band_gap_eV": 1.22, "density_g_per_cm3": 8.08, "volume_Å3_per_atom": 16.33, "magnetic_order": "ferrimagnetic", "kind_of_order_is_decided_in_this_method": false, "net_moment_μB_per_formula_unit": 3.0, "band_gap_with_spin_orbit_eV": 1.01, "dimensions_of_bonding": 3, "is_polar": false, "nearest_neighbours_Å": {"Pu–O": 2.11, "In–O": 2.17, "Ba–O": 2.79}, "neighbours": {"Ba1, Ba2, Ba3 and Ba4": "12 O at 2.79 to 3.39 Å [distorted BaO₁₂ cuboctahedron]", "In": "6 O (2 at 2.17, 2 at 2.19 and 2 at 2.26 Å) [InO₆ octahedron]", "Pu1": "6 O (2 at 2.11, 2 at 2.14 and 2 at 2.15 Å) [PuO₆ octahedron]", "Pu2 and Pu3": "6 O at 2.20 to 2.24 Å [PuO₆ octahedron]", "O1 and O4": "1 Pu at 2.11 to 2.20 Å, 1 In at 2.17 to 2.26 Å and 4 Ba (2 at 2.83 to 2.85 and 2 at 3.32 to 3.35 Å)", "O2 and O6": "2 Pu at 2.14 to 2.24 Å (158 to 159° apart) and 4 Ba (2 at 2.79 to 2.83 and 2 at 3.36 to 3.39 Å)", "O3": "2 Pu at 2.15 and 2.24 Å (178° apart) and 4 Ba at 3.01 to 3.08 Å", "O5": "1 In at 2.19 Å, 1 Pu at 2.20 Å and 4 Ba (1 at 3.04, 2 at 3.05 and 1 at 3.06 Å)"}, "shortest_distances_of_other_pairs_Å": {"Ba–In": 3.75, "Ba–Pu": 3.75}, "lowest_mixture_of_other_formulas": [{"formula": "BaPuO3", "space_group": "Pnma", "share_of_atoms": 0.5, "formation_energy_eV_per_atom": -3.381, "structure_is_from": "the Materials Project"}, {"formula": "Ba2InPuO6", "space_group": "I4/m", "share_of_atoms": 0.5, "formation_energy_eV_per_atom": -2.906, "structure_is_from": "Alexandria"}], "energy_above_that_mixture_meV_per_atom": 19}, "structure": {"cell": {"a": 7.496, "b": 7.515, "c": 7.522, "alpha": 109.93, "beta": 109.9, "gamma": 108.47}, "sites": [["Ba", "1a", 0, 0, 0], ["Ba", "1e", 0.5, 0.5, 0], ["Ba", "1f", 0.5, 0, 0.5], ["Ba", "1g", 0, 0.5, 0.5], ["In", "1b", 0, 0, 0.5], ["Pu", "1c", 0, 0.5, 0], ["Pu", "1d", 0.5, 0, 0], ["Pu", "1h", 0.5, 0.5, 0.5], ["O", "2i", 0.0389, 0.2564, 0.7994], ["O", "2i", 0.2429, 0.5442, 0.2892], ["O", "2i", 0.2471, 0.7414, 0.9991], ["O", "2i", 0.2478, 0.9583, 0.7073], ["O", "2i", 0.2502, 0.2494, 0.5004], ["O", "2i", 0.4526, 0.2518, 0.2018]], "relaxed_in": "r²SCAN+U (U = 1 eV on Pu)", "before_relaxation": {"source": "a calculated one from the Alexandria database", "space_group": "Im-3m", "cell": {"a": 8.732}, "sites": [["Ba", "8c", 0.25, 0.25, 0.25], ["In", "2a", 0, 0, 0], ["Pu", "6b", 0, 0.5, 0.5], ["O", "12d", 0.25, 0, 0.5], ["O", "12e", 0.253, 0, 0]]}}, "notes_on_the_results": {"notes": ["The crystal's relaxation began in space group Im-3m with 20 atoms in the primitive cell, and didn't keep that symmetry.", "Through its 12 O, each Ba shares faces with 6 Ba, 2 In and 6 Pu, and corners with 12 Ba. Through its 6 O, In shares faces with 8 Ba, and corners with 6 Pu. Through its 6 O, each Pu shares faces with 8 Ba, and corners with 2 In and 4 Pu (Pu–O–Pu 158 to 178°).", "The magnetic order is undecided, since most of the net moment is that of Pu spins, alone or in chains or layers, on which the other spins' couplings largely cancel, and no order was obtained that differs only in that these alternate.", "Against the structure on which the magnetic orders were first compared, the lowest one's relaxation shifts atoms by up to 0.41 Å.", "Occupations of the f shells' natural orbitals, out of 1 for each spin, with U = 1 eV on Pu: Pu3, majority 0.99 × 3, 0.97, 0.18, 0.15, 0.14 and minority 0.13, 0.12, 0.11, 0.05 × 2, 0.04, 0.00; Pu1, majority 0.99 × 3, 0.34, 0.33, 0.28, 0.01 and minority 0.22, 0.20 × 2, 0.08 × 2, 0.07, 0.00; Pu2, majority 0.99 × 4, 0.18, 0.16, 0.13 and minority 0.13, 0.12, 0.10, 0.05 × 2, 0.04, 0.00. These 5f orbitals are found without spin–orbit coupling, which would mix them, so the real states are combinations of them.", "The electrons with a U may settle in several states, and this is the lowest that a search found in this cell. The orbitals with a U have less symmetry than the starting structure, and the atoms were free to follow.", "Whether the band gap is direct is left open, since the calculated cell is nearly 2 copies of a smaller one, whose bands it folds together."]}, "run_times": {"relaxation_and_ground_state": ["The learned potential PET-OMat, first guess at the structure, which DFT may not use (20 atoms): 17 s on 4 vCPUs (Intel Xeon).", "r²SCAN+U single point, 5 runs (20 atoms, spin-polarised): from 25 s to 1.8 min (both of those: 3×3×3 k-mesh) on 4 vCPUs (Intel Xeon), summing to 4.5 min.", "r²SCAN+U single point, 39 runs (spin-polarised): from 32 s (40 atoms, 32 k-points, light settings) to 24 min (40 atoms, 60 k-points) on 16 vCPUs, summing to 2.1 h.", "r²SCAN+U single point (80 atoms, 3×3×3 k-mesh, spin-polarised): 22 min on 32 vCPUs (Intel Xeon).", "r²SCAN+U search for the lowest filling of the orbitals, 4 runs (spin-polarised, light settings): from 5.5 min to 10 min (both of those: 20 atoms, 2×2×2 k-mesh) on 4 vCPUs (Intel Xeon), summing to 32 min.", "r²SCAN+U relaxation, 11 runs (spin-polarised): from 69 s (20 atoms, 5×5×5 k-mesh, 2 steps) to 74 min (40 atoms, 32 k-points, 29 steps) on 16 vCPUs, summing to 3.3 h.", "r²SCAN+U relaxation, 5 runs (spin-polarised): from 31 min (40 atoms, 60 k-points, 2 steps) to 4.5 h (80 atoms, 16 k-points, 23 steps) on 32 vCPUs (Intel Xeon), summing to 10 h.", "r²SCAN+U relaxation, with its SCF unconverged, 6 runs (spin-polarised): from 6.8 min (40 atoms, 32 k-points) to 42 min (20 atoms, 4×4×4 k-mesh, 11 steps) on 16 vCPUs, summing to 1.9 h.", "r²SCAN+U single point, with its SCF unconverged, 2 runs (3×3×3 k-mesh, spin-polarised): 3.1 min (20 atoms) and 20 min (80 atoms) on 16 vCPUs (Intel Xeon).", "r²SCAN+U relaxation, unconverged (20 atoms, 4×4×4 k-mesh, spin-polarised, 30 steps): 83 min on 32 vCPUs (Intel Xeon).", "r²SCAN+U single point with band energies, 3 runs (20 atoms, spin-polarised): from 47 s (3×3×3 k-mesh, bands at 14 k-points) to 7.5 min (5×5×5 k-mesh, bands at 66 k-points) on 16 vCPUs, summing to 13 min.", "r²SCAN+U+SOC single point with band energies, 2 runs (20 atoms, 3×3×3 k-mesh): 19 min (bands at 14 k-points) and 90 min (with a search for the band edges over many further k-points) on 16 vCPUs (Intel Xeon).", "Together these used 538 vCPU-hours."]}}